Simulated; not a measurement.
{"formula": "LaCu3Fe4O12", "space_group": "Im-3", "property": "band gap", "method": {"name": "HSE06, without phonons or spin–orbit coupling", "program": "dft", "known_error": "In our tests on 44 magnetic insulators of 3d metals, HSE06 missed the measured gap, mostly an edge of absorption, by 0.7 eV on average, and was usually too wide."}, "notes": ["Whether the gap is direct is judged in the zone of the magnetic cell, which is twice as large as the crystal's primitive cell and folds its bands.", "The remaining notes are on the crystal's structure and ground state.", "The measured crystal that matches it was made under high pressure, and may be only metastable at normal pressure.", "r²SCAN+U can choose the wrong magnetic order, or give one to a crystal that really has none."], "structure": {"cell": {"a": 7.425}, "sites": [["La", "2a", 0, 0, 0], ["Cu", "6b", 0, 0.5, 0.5], ["Fe", "8c", 0.25, 0.25, 0.25], ["O", "24g", 0, 0.1673, 0.313]], "relaxed_in": "r²SCAN+U (U = 2.5 eV on Fe)", "starting_structure": "a measured one from the Crystallography Open Database"}, "values": {"band_gap_eV": 2.13, "gap_type": "direct", "least_direct_gap_eV": 2.13, "sizes_of_the_largest_moments_within_atomic_spheres_μB": {"Fe": 3.99}}, "measured": ["Measured: ordered moment 4.03 μB (for Fe, 50 K, neutron powder diffraction).", "Measured: ordered moment 4 μB (for Fe, 50 K, neutron powder diffraction)."], "ground_state": {"method": "r²SCAN+U", "program": "dft", "energy_above_hull_meV_per_atom": 0, "band_gap_eV": 1.04, "magnetic_order": "antiferromagnetic"}, "run_times": {"this_property": ["HSE06 single point with band energies (40 atoms, 3×3×3 k-mesh, bands at 2 k-points, spin-polarised): 2.9 min on 32 vCPUs (AMD EPYC)."]}}